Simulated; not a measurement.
{"material": "amorphous CaTiO₃ on GaN", "family": "amorphous insulators on GaN and silicon carbide", "design": {"channel": "GaN", "host": "Ca", "guest": "Ti", "share": 0.5, "nitrogen": 0}, "what": "one periodic stack of amorphous CaTiO₃ and GaN(0001), with two interfaces", "formula": "Ca22Ga120Ti22H18N120O75", "method": "Quenched from the melt with the learned potential PET-MAD, and partly relaxed in r²SCAN with the channel's inner planes held. The barriers use this stack's line-up, HSE06 edges for the channel, and dielectric-dependent PBE0 edges for the vibrating glass. The channel is two mirrored halves, whose backs are capped with hydrogen and face each other across a gap.", "check_against_measurements": {"summary": "Barriers for holes were compared with 18 photoemission values from three groups, mostly of simple oxides on GaN. A change of insulator within one group's values was 0.63 eV off, against 1.03 eV for predicting no change, but among the metal oxides alone it was hardly better than predicting no change. Barriers for electrons failed the same check (1.6 eV off, no better than no change), and oxynitrides, the interface's own dipole and the other properties are unchecked.", "properties": {"barrier for holes": {"bar": "missed, with an error in a change of 0.63 eV, where 0.5 was allowed and predicting no change gives 1.03", "least_change_taken_as_resolved": "0.65 eV"}}, "failed": {"barrier for electrons": "an error in a change of 1.63 eV, against a bar of 0.50 and 1.60 for predicting no change"}}, "known_limit": "Against 12 measured cases on GaN and SiC, ten of this method's conduction edges were within about 0.8 eV, as often high as low. MgO's was about 3 eV too low, and that of an oxide of Al and Ti 1.5 eV too high. So a change in the barrier for electrons between insulators was no better than predicting none.", "caveats": ["By our own rule, a cell is partly crystallised if its cations' strongest Bragg peak is over half a perfect crystal's. Glassy ones have 0.15 to 0.4 of it, and some lie between.", "The hybrid's gaps of these glasses can miss those of real films by about 2 eV either way. Silica's is 9.9 eV against a measured 8.9 (Afanas'ev and Stesmans, 2000), and MgO's barriers on GaN are 2.3 eV for holes and 0.1 for electrons, against a measured 1.2 and 2.8 (Supardan and colleagues, 2019)."], "against_photoemission": "This very pair wasn't compared. In the check's TiO₂ on GaN, the insulator's conduction edge over the channel's valence edge is 0.53 eV above one group's measured value, and the barrier for holes is 0.34 eV above one group's measured value. This design may miss by another amount.", "quench_ps": 13.8, "partly_crystallised": false, "strongest_bragg_peak_of_the_cations": 0.254, "barriers_ev": {"electrons": 1.043, "holes": 1.536}, "r2scan_gap_at_one_k_point_ev": 2.399, "largest_force_left_ev_angstrom": 0.211, "structure_from_learned_potential": {"lattice_angstrom": [[9.567, 5.524, 0.0], [-9.567, 5.524, 0.0], [0.0, 0.0, 46.643]], "sites_fractional": [["Ga", 0.0024, 0.5062, 0.5995], ["Ga", 0.1639, 0.8347, 0.6008], ["Ga", 0.998, 0.0001, 0.6033], ["Ga", 0.1667, 0.3357, 0.6027], ["Ga", 0.3337, 0.6632, 0.5971], ["Ga", 0.3329, 0.1678, 0.6058], ["Ga", 0.4991, 0.4975, 0.6032], ["Ga", 0.6582, 0.8279, 0.6035], ["Ga", 0.4919, 0.994, 0.601], ["Ga", 0.6693, 0.3339, 0.6056], ["Ga", 0.8342, 0.6708, 0.5999], ["Ga", 0.831, 0.1651, 0.5945], ["N", 0.1683, 0.6701, 0.586], ["N", 0.3306, 0.0026, 0.5883], ["N", 0.167, 0.1687, 0.5894], ["N", 0.3331, 0.4947, 0.5864], ["N", 0.5, 0.8341, 0.5865], ["N", 0.5024, 0.3293, 0.5897], ["N", 0.6647, 0.6673, 0.5882], ["N", 0.8272, 0.9959, 0.5882], ["N", 0.6625, 0.1647, 0.5889], ["N", 0.8305, 0.4981, 0.5882], ["N", 0.9989, 0.8371, 0.5866], ["N", 0.9979, 0.3343, 0.5878], ["Ga", 0.1671, 0.6681, 0.5449], ["Ga", 0.3324, 0.0011, 0.5464], ["Ga", 0.1676, 0.1669, 0.5473], ["Ga", 0.3338, 0.4983, 0.5455], ["Ga", 0.5011, 0.8341, 0.5454], ["Ga", 0.4999, 0.3322, 0.5475], ["Ga", 0.6656, 0.6664, 0.5464], ["Ga", 0.8327, 0.997, 0.5457], ["Ga", 0.6642, 0.1671, 0.5457], ["Ga", 0.8317, 0.499, 0.5462], ["Ga", 0.0001, 0.8341, 0.5456], ["Ga", 0.002, 0.3349, 0.5451], ["N", 0.0, 0.5, 0.5321], ["N", 0.1667, 0.8333, 0.5321], ["N", 0.0, 0.0, 0.5321], ["N", 0.1667, 0.3333, 0.5321], ["N", 0.3333, 0.6667, 0.5321], ["N", 0.3333, 0.1667, 0.5321], ["N", 0.5, 0.5, 0.5321], ["N", 0.6667, 0.8333, 0.5321], ["N", 0.5, 0.0, 0.5321], ["N", 0.6667, 0.3333, 0.5321], ["N", 0.8333, 0.6667, 0.5321], ["N", 0.8333, 0.1667, 0.5321], ["Ga", 0.0, 0.5, 0.4902], ["Ga", 0.1667, 0.8333, 0.4902], ["Ga", 0.0, 0.0, 0.4902], ["Ga", 0.1667, 0.3333, 0.4902], ["Ga", 0.3333, 0.6667, 0.4902], ["Ga", 0.3333, 0.1667, 0.4902], ["Ga", 0.5, 0.5, 0.4902], ["Ga", 0.6667, 0.8333, 0.4902], ["Ga", 0.5, 0.0, 0.4902], ["Ga", 0.6667, 0.3333, 0.4902], ["Ga", 0.8333, 0.6667, 0.4902], ["Ga", 0.8333, 0.1667, 0.4902], ["N", 0.1667, 0.6667, 0.4765], ["N", 0.3333, 1.0, 0.4765], ["N", 0.1667, 0.1667, 0.4765], ["N", 0.3333, 0.5, 0.4765], ["N", 0.5, 0.8333, 0.4765], ["N", 0.5, 0.3333, 0.4765], ["N", 0.6667, 0.6667, 0.4765], ["N", 0.8333, 1.0, 0.4765], ["N", 0.6667, 0.1667, 0.4765], ["N", 0.8333, 0.5, 0.4765], ["N", 0.0, 0.8333, 0.4765], ["N", 1.0, 0.3333, 0.4765], ["Ga", 0.1667, 0.6667, 0.4345], ["Ga", 0.3333, 1.0, 0.4345], ["Ga", 0.1667, 0.1667, 0.4345], ["Ga", 0.3333, 0.5, 0.4345], ["Ga", 0.5, 0.8333, 0.4345], ["Ga", 0.5, 0.3333, 0.4345], ["Ga", 0.6667, 0.6667, 0.4345], ["Ga", 0.8333, 1.0, 0.4345], ["Ga", 0.6667, 0.1667, 0.4345], ["Ga", 0.8333, 0.5, 0.4345], ["Ga", 0.0, 0.8333, 0.4345], ["Ga", 1.0, 0.3333, 0.4345], ["N", 0.0, 0.5, 0.4208], ["N", 0.1667, 0.8333, 0.4208], ["N", 0.0, 0.0, 0.4208], ["N", 0.1667, 0.3333, 0.4208], ["N", 0.3333, 0.6667, 0.4208], ["N", 0.3333, 0.1667, 0.4208], ["N", 0.5, 0.5, 0.4208], ["N", 0.6667, 0.8333, 0.4208], ["N", 0.5, 0.0, 0.4208], ["N", 0.6667, 0.3333, 0.4208], ["N", 0.8333, 0.6667, 0.4208], ["N", 0.8333, 0.1667, 0.4208], ["Ga", 0.0, 0.5, 0.3788], ["Ga", 0.1667, 0.8333, 0.3788], ["Ga", 0.0, 0.0, 0.3788], ["Ga", 0.1667, 0.3333, 0.3788], ["Ga", 0.3333, 0.6667, 0.3788], ["Ga", 0.3333, 0.1667, 0.3788], ["Ga", 0.5, 0.5, 0.3788], ["Ga", 0.6667, 0.8333, 0.3788], ["Ga", 0.5, 0.0, 0.3788], ["Ga", 0.6667, 0.3333, 0.3788], ["Ga", 0.8333, 0.6667, 0.3788], ["Ga", 0.8333, 0.1667, 0.3788], ["N", 0.1667, 0.6667, 0.3651], ["N", 0.3333, 1.0, 0.3651], ["N", 0.1667, 0.1667, 0.3651], ["N", 0.3333, 0.5, 0.3651], ["N", 0.5, 0.8333, 0.3651], ["N", 0.5, 0.3333, 0.3651], ["N", 0.6667, 0.6667, 0.3651], ["N", 0.8333, 1.0, 0.3651], ["N", 0.6667, 0.1667, 0.3651], ["N", 0.8333, 0.5, 0.3651], ["N", 0.0, 0.8333, 0.3651], ["N", 1.0, 0.3333, 0.3651], ["H", 0.3333, 1.0, 0.3432], ["H", 0.1667, 0.1667, 0.3432], ["H", 0.3333, 0.5, 0.3432], ["H", 0.5, 0.8333, 0.3432], ["H", 0.6667, 0.6667, 0.3432], ["H", 0.6667, 0.1667, 0.3432], ["H", 0.8333, 0.5, 0.3432], ["H", 0.0, 0.8333, 0.3432], ["H", 1.0, 0.3333, 0.3432], ["Ga", 0.0029, 0.5029, 0.9982], ["Ga", 0.1902, 0.8457, 0.0004], ["Ga", 0.9989, 0.998, 0.0], ["Ga", 0.1668, 0.3318, 0.9993], ["Ga", 0.3337, 0.6637, 0.0001], ["Ga", 0.3305, 0.1696, 0.9996], ["Ga", 0.5042, 0.5025, 0.9999], ["Ga", 0.6697, 0.837, 0.0022], ["Ga", 0.4826, 0.9876, 0.0009], ["Ga", 0.654, 0.3169, 0.9984], ["Ga", 0.8336, 0.6616, 0.0032], ["Ga", 0.8354, 0.1718, 0.9979], ["N", 0.1698, 0.6692, 0.0131], ["N", 0.3357, 0.013, 0.017], ["N", 0.1629, 0.1649, 0.0137], ["N", 0.3338, 0.4976, 0.0135], ["N", 0.4979, 0.8302, 0.0144], ["N", 0.498, 0.3345, 0.0133], ["N", 0.6695, 0.6692, 0.015], ["N", 0.8357, 0.0041, 0.0137], ["N", 0.6597, 0.1545, 0.0128], ["N", 0.8283, 0.4888, 0.0129], ["N", 0.0093, 0.8327, 0.0124], ["N", 0.0033, 0.3376, 0.0132], ["Ga", 0.1667, 0.6666, 0.0553], ["Ga", 0.3338, 0.0019, 0.0572], ["Ga", 0.1666, 0.1667, 0.0554], ["Ga", 0.3332, 0.4994, 0.0554], ["Ga", 0.4995, 0.8331, 0.056], ["Ga", 0.4999, 0.3333, 0.0552], ["Ga", 0.6663, 0.6666, 0.0563], ["Ga", 0.8341, 0.0016, 0.0555], ["Ga", 0.666, 0.1649, 0.0549], ["Ga", 0.8326, 0.4969, 0.0551], ["Ga", 0.0023, 0.8342, 0.0553], ["Ga", 0.0006, 0.3339, 0.0549], ["N", 0.0, 0.5, 0.0694], ["N", 0.1667, 0.8333, 0.0694], ["N", 0.0, 0.0, 0.0694], ["N", 0.1667, 0.3333, 0.0694], ["N", 0.3333, 0.6667, 0.0694], ["N", 0.3333, 0.1667, 0.0694], ["N", 0.5, 0.5, 0.0694], ["N", 0.6667, 0.8333, 0.0694], ["N", 0.5, 0.0, 0.0694], ["N", 0.6667, 0.3333, 0.0694], ["N", 0.8333, 0.6667, 0.0694], ["N", 0.8333, 0.1667, 0.0694], ["Ga", 0.0, 0.5, 0.1114], ["Ga", 0.1667, 0.8333, 0.1114], ["Ga", 0.0, 0.0, 0.1114], ["Ga", 0.1667, 0.3333, 0.1114], ["Ga", 0.3333, 0.6667, 0.1114], ["Ga", 0.3333, 0.1667, 0.1114], ["Ga", 0.5, 0.5, 0.1114], ["Ga", 0.6667, 0.8333, 0.1114], ["Ga", 0.5, 0.0, 0.1114], ["Ga", 0.6667, 0.3333, 0.1114], ["Ga", 0.8333, 0.6667, 0.1114], ["Ga", 0.8333, 0.1667, 0.1114], ["N", 0.1667, 0.6667, 0.1251], ["N", 0.3333, 1.0, 0.1251], ["N", 0.1667, 0.1667, 0.1251], ["N", 0.3333, 0.5, 0.1251], ["N", 0.5, 0.8333, 0.1251], ["N", 0.5, 0.3333, 0.1251], ["N", 0.6667, 0.6667, 0.1251], ["N", 0.8333, 1.0, 0.1251], ["N", 0.6667, 0.1667, 0.1251], ["N", 0.8333, 0.5, 0.1251], ["N", 0.0, 0.8333, 0.1251], ["N", 1.0, 0.3333, 0.1251], ["Ga", 0.1667, 0.6667, 0.167], ["Ga", 0.3333, 1.0, 0.167], ["Ga", 0.1667, 0.1667, 0.167], ["Ga", 0.3333, 0.5, 0.167], ["Ga", 0.5, 0.8333, 0.167], ["Ga", 0.5, 0.3333, 0.167], ["Ga", 0.6667, 0.6667, 0.167], ["Ga", 0.8333, 1.0, 0.167], ["Ga", 0.6667, 0.1667, 0.167], ["Ga", 0.8333, 0.5, 0.167], ["Ga", 0.0, 0.8333, 0.167], ["Ga", 1.0, 0.3333, 0.167], ["N", 0.0, 0.5, 0.1808], ["N", 0.1667, 0.8333, 0.1808], ["N", 0.0, 0.0, 0.1808], ["N", 0.1667, 0.3333, 0.1808], ["N", 0.3333, 0.6667, 0.1808], ["N", 0.3333, 0.1667, 0.1808], ["N", 0.5, 0.5, 0.1808], ["N", 0.6667, 0.8333, 0.1808], ["N", 0.5, 0.0, 0.1808], ["N", 0.6667, 0.3333, 0.1808], ["N", 0.8333, 0.6667, 0.1808], ["N", 0.8333, 0.1667, 0.1808], ["Ga", 0.0, 0.5, 0.2227], ["Ga", 0.1667, 0.8333, 0.2227], ["Ga", 0.0, 0.0, 0.2227], ["Ga", 0.1667, 0.3333, 0.2227], ["Ga", 0.3333, 0.6667, 0.2227], ["Ga", 0.3333, 0.1667, 0.2227], ["Ga", 0.5, 0.5, 0.2227], ["Ga", 0.6667, 0.8333, 0.2227], ["Ga", 0.5, 0.0, 0.2227], ["Ga", 0.6667, 0.3333, 0.2227], ["Ga", 0.8333, 0.6667, 0.2227], ["Ga", 0.8333, 0.1667, 0.2227], ["N", 0.1667, 0.6667, 0.2365], ["N", 0.3333, 1.0, 0.2365], ["N", 0.1667, 0.1667, 0.2365], ["N", 0.3333, 0.5, 0.2365], ["N", 0.5, 0.8333, 0.2365], ["N", 0.5, 0.3333, 0.2365], ["N", 0.6667, 0.6667, 0.2365], ["N", 0.8333, 1.0, 0.2365], ["N", 0.6667, 0.1667, 0.2365], ["N", 0.8333, 0.5, 0.2365], ["N", 0.0, 0.8333, 0.2365], ["N", 1.0, 0.3333, 0.2365], ["H", 0.3333, 1.0, 0.2583], ["H", 0.1667, 0.1667, 0.2583], ["H", 0.3333, 0.5, 0.2583], ["H", 0.5, 0.8333, 0.2583], ["H", 0.6667, 0.6667, 0.2583], ["H", 0.6667, 0.1667, 0.2583], ["H", 0.8333, 0.5, 0.2583], ["H", 0.0, 0.8333, 0.2583], ["H", 1.0, 0.3333, 0.2583], ["O", 0.6282, 0.8202, 0.6431], ["Ti", 0.19, 0.542, 0.6597], ["O", 0.168, 0.8546, 0.7971], ["O", 0.8226, 0.6493, 0.9639], ["O", 0.056, 0.7795, 0.6923], ["O", 0.2629, 0.0506, 0.8993], ["O", 0.8069, 0.7238, 0.8548], ["O", 0.9777, 0.0061, 0.6411], ["O", 0.3881, 0.3791, 0.8161], ["O", 0.4665, 0.9669, 0.6404], ["O", 0.948, 0.9282, 0.8085], ["O", 0.1457, 0.7891, 0.8628], ["O", 0.3414, 0.3399, 0.91], ["Ca", 0.4519, 0.0895, 0.9363], ["Ti", 0.0141, 0.193, 0.8762], ["Ti", 0.1507, 0.6251, 0.8626], ["O", 0.5236, 0.7023, 0.7514], ["O", 0.0083, 0.4627, 0.687], ["Ca", 0.7896, 0.8434, 0.7667], ["O", 0.0959, 0.169, 0.6945], ["O", 0.1811, 0.3187, 0.9595], ["Ti", 0.5139, 0.6799, 0.9464], ["O", 0.8414, 0.3266, 0.7823], ["O", 0.3415, 0.903, 0.9691], ["Ca", 0.8122, 0.9807, 0.6707], ["Ti", 0.3191, 0.995, 0.7482], ["Ca", 0.1675, 0.6014, 0.7214], ["Ti", 0.1338, 0.9898, 0.8069], ["O", 0.1347, 0.8272, 0.6396], ["O", 0.8143, 0.0581, 0.7572], ["O", 0.9264, 0.0211, 0.8597], ["Ca", 0.3661, 0.2692, 0.8623], ["Ca", 0.7168, 0.2746, 0.8736], ["O", 0.2228, 0.4576, 0.692], ["Ca", 0.3334, 0.3538, 0.6702], ["O", 0.0193, 0.5273, 0.9589], ["O", 0.516, 0.7143, 0.907], ["Ti", 0.0355, 0.2962, 0.6958], ["O", 0.2674, 0.1134, 0.7757], ["Ca", 0.1255, 0.1434, 0.741], ["O", 0.4866, 0.0237, 0.7586], ["Ti", 0.3163, 0.9789, 0.8715], ["O", 0.1583, 0.5591, 0.8983], ["Ca", 0.0361, 0.366, 0.9329], ["O", 0.0677, 0.234, 0.7891], ["O", 0.5049, 0.5003, 0.705], ["Ti", 0.8755, 0.4471, 0.8136], ["Ca", 0.1335, 0.9983, 0.6702], ["O", 0.0524, 0.7997, 0.9252], ["Ti", 0.8057, 0.3668, 0.6786], ["O", 0.0228, 0.3118, 0.735], ["Ca", 0.4104, 0.7891, 0.7757], ["Ti", 0.9937, 0.6756, 0.6589], ["O", 0.8214, 0.5379, 0.686], ["Ti", 0.388, 0.3144, 0.7811], ["O", 0.8606, 0.2011, 0.9597], ["O", 0.0098, 0.8973, 0.7453], ["O", 0.3002, 0.6335, 0.8463], ["O", 0.6207, 0.2761, 0.9601], ["Ca", 0.7996, 0.4604, 0.9422], ["O", 0.3501, 0.6561, 0.9601], ["O", 0.3728, 0.8674, 0.8929], ["O", 0.6782, 0.2737, 0.707], ["Ti", 0.9195, 0.7549, 0.7198], ["Ca", 0.2065, 0.723, 0.9342], ["O", 0.9057, 0.2588, 0.8894], ["Ca", 0.7574, 0.4401, 0.7453], ["O", 0.6717, 0.7604, 0.8083], ["O", 0.6948, 0.3084, 0.6451], ["O", 0.1625, 0.374, 0.6411], ["O", 0.0545, 0.1408, 0.9114], ["O", 0.5701, 0.4201, 0.7714], ["Ca", 0.6624, 0.0749, 0.726], ["O", 0.3084, 0.152, 0.9599], ["O", 0.5217, 0.5352, 0.9605], ["Ti", 0.9324, 0.233, 0.7691], ["O", 0.4851, 0.1302, 0.8648], ["Ca", 0.6399, 0.5409, 0.8186], ["O", 0.8514, 0.6747, 0.6391], ["O", 0.7386, 0.6395, 0.741], ["O", 0.033, 0.5456, 0.6386], ["O", 0.0141, 0.4766, 0.8393], ["Ti", 0.4654, 0.8256, 0.6612], ["Ca", 0.6707, 0.6254, 0.6703], ["Ti", 0.914, 0.8034, 0.9422], ["O", 0.5428, 0.5143, 0.8673], ["O", 0.1635, 0.5915, 0.7821], ["Ca", 0.0231, 0.8944, 0.8809], ["O", 0.9717, 0.9712, 0.9606], ["Ca", 0.8167, 0.0255, 0.9331], ["O", 0.5031, 0.4863, 0.6412], ["Ti", 0.2249, 0.2175, 0.9344], ["O", 0.2907, 0.7158, 0.6813], ["O", 0.7203, 0.3898, 0.833], ["Ti", 0.0783, 0.6887, 0.7742], ["Ti", 0.545, 0.8795, 0.8879], ["O", 0.2445, 0.804, 0.7475], ["O", 0.7981, 0.7782, 0.9112], ["O", 0.835, 0.8231, 0.6973], ["Ti", 0.704, 0.6122, 0.8859], ["O", 0.9782, 0.6163, 0.741], ["O", 0.6454, 0.8907, 0.8555], ["Ti", 0.7831, 0.8636, 0.8369], ["O", 0.3335, 0.3923, 0.7551], ["O", 0.6566, 0.8376, 0.9623], ["Ca", 0.489, 0.1358, 0.672], ["O", 0.853, 0.201, 0.6826], ["Ti", 0.5348, 0.5506, 0.7409], ["Ca", 0.3431, 0.5202, 0.8835], ["O", 0.3233, 0.0703, 0.7143], ["O", 0.3447, 0.6545, 0.636], ["O", 0.7502, 0.4859, 0.8964], ["O", 0.2139, 0.0435, 0.8418], ["O", 0.5734, 0.93, 0.6901], ["O", 0.1764, 0.3185, 0.8592], ["Ca", 0.1993, 0.4365, 0.8157], ["O", 0.3311, 0.1625, 0.6457], ["O", 0.9025, 0.6038, 0.7963], ["O", 0.6374, 0.0281, 0.9091]]}, "structure_after_r2scan": {"lattice_angstrom": [[9.567, 5.524, 0.0], [-9.567, 5.524, 0.0], [0.0, 0.0, 46.643]], "sites_fractional": [["Ga", 0.0029, 0.5064, 0.6006], ["Ga", 0.1644, 0.8349, 0.6012], ["Ga", 0.9977, 0.0016, 0.6029], ["Ga", 0.1685, 0.3375, 0.6032], ["Ga", 0.3356, 0.6642, 0.5973], ["Ga", 0.3346, 0.1678, 0.6061], ["Ga", 0.5011, 0.4984, 0.6033], ["Ga", 0.6601, 0.8295, 0.6032], ["Ga", 0.4935, 0.9948, 0.5999], ["Ga", 0.6712, 0.3344, 0.6051], ["Ga", 0.8355, 0.6713, 0.6004], ["Ga", 0.8323, 0.1661, 0.5952], ["N", 0.1688, 0.6699, 0.5866], ["N", 0.3307, 0.0024, 0.5882], ["N", 0.1687, 0.1702, 0.5897], ["N", 0.3347, 0.4957, 0.5866], ["N", 0.5012, 0.8343, 0.5862], ["N", 0.5036, 0.3299, 0.5897], ["N", 0.6666, 0.6682, 0.5883], ["N", 0.8278, 0.9971, 0.5878], ["N", 0.664, 0.1656, 0.5884], ["N", 0.8327, 0.4996, 0.5884], ["N", 0.9999, 0.8377, 0.5869], ["N", 0.9995, 0.3355, 0.5883], ["Ga", 0.1671, 0.668, 0.5453], ["Ga", 0.3321, 0.0011, 0.5464], ["Ga", 0.1681, 0.1674, 0.5474], ["Ga", 0.334, 0.4984, 0.5456], ["Ga", 0.5011, 0.8339, 0.5452], ["Ga", 0.5, 0.3322, 0.5475], ["Ga", 0.666, 0.6666, 0.5465], ["Ga", 0.8326, 0.9974, 0.5456], ["Ga", 0.6648, 0.1672, 0.5457], ["Ga", 0.8323, 0.4995, 0.5463], ["Ga", 0.0001, 0.8341, 0.5458], ["Ga", 0.0022, 0.3352, 0.5455], ["N", 0.0, 0.5, 0.5321], ["N", 0.1667, 0.8333, 0.5321], ["N", 0.0, 0.0, 0.5321], ["N", 0.1667, 0.3333, 0.5321], ["N", 0.3333, 0.6667, 0.5321], ["N", 0.3333, 0.1667, 0.5321], ["N", 0.5, 0.5, 0.5321], ["N", 0.6667, 0.8333, 0.5321], ["N", 0.5, 0.0, 0.5321], ["N", 0.6667, 0.3333, 0.5321], ["N", 0.8333, 0.6667, 0.5321], ["N", 0.8333, 0.1667, 0.5321], ["Ga", 0.0, 0.5, 0.4902], ["Ga", 0.1667, 0.8333, 0.4902], ["Ga", 0.0, 0.0, 0.4902], ["Ga", 0.1667, 0.3333, 0.4902], ["Ga", 0.3333, 0.6667, 0.4902], ["Ga", 0.3333, 0.1667, 0.4902], ["Ga", 0.5, 0.5, 0.4902], ["Ga", 0.6667, 0.8333, 0.4902], ["Ga", 0.5, 0.0, 0.4902], ["Ga", 0.6667, 0.3333, 0.4902], ["Ga", 0.8333, 0.6667, 0.4902], ["Ga", 0.8333, 0.1667, 0.4902], ["N", 0.1667, 0.6667, 0.4765], ["N", 0.3333, 1.0, 0.4765], ["N", 0.1667, 0.1667, 0.4765], ["N", 0.3333, 0.5, 0.4765], ["N", 0.5, 0.8333, 0.4765], ["N", 0.5, 0.3333, 0.4765], ["N", 0.6667, 0.6667, 0.4765], ["N", 0.8333, 1.0, 0.4765], ["N", 0.6667, 0.1667, 0.4765], ["N", 0.8333, 0.5, 0.4765], ["N", 0.0, 0.8333, 0.4765], ["N", 1.0, 0.3333, 0.4765], ["Ga", 0.1667, 0.6667, 0.4345], ["Ga", 0.3333, 1.0, 0.4345], ["Ga", 0.1667, 0.1667, 0.4345], ["Ga", 0.3333, 0.5, 0.4345], ["Ga", 0.5, 0.8333, 0.4345], ["Ga", 0.5, 0.3333, 0.4345], ["Ga", 0.6667, 0.6667, 0.4345], ["Ga", 0.8333, 1.0, 0.4345], ["Ga", 0.6667, 0.1667, 0.4345], ["Ga", 0.8333, 0.5, 0.4345], ["Ga", 0.0, 0.8333, 0.4345], ["Ga", 1.0, 0.3333, 0.4345], ["N", 0.0, 0.5, 0.4208], ["N", 0.1667, 0.8333, 0.4208], ["N", 0.0, 0.0, 0.4208], ["N", 0.1667, 0.3333, 0.4208], ["N", 0.3333, 0.6667, 0.4208], ["N", 0.3333, 0.1667, 0.4208], ["N", 0.5, 0.5, 0.4208], ["N", 0.6667, 0.8333, 0.4208], ["N", 0.5, 0.0, 0.4208], ["N", 0.6667, 0.3333, 0.4208], ["N", 0.8333, 0.6667, 0.4208], ["N", 0.8333, 0.1667, 0.4208], ["Ga", 0.0, 0.5, 0.3788], ["Ga", 0.1667, 0.8333, 0.3788], ["Ga", 0.0, 0.0, 0.3788], ["Ga", 0.1667, 0.3333, 0.3788], ["Ga", 0.3333, 0.6667, 0.3788], ["Ga", 0.3333, 0.1667, 0.3788], ["Ga", 0.5, 0.5, 0.3788], ["Ga", 0.6667, 0.8333, 0.3788], ["Ga", 0.5, 0.0, 0.3788], ["Ga", 0.6667, 0.3333, 0.3788], ["Ga", 0.8333, 0.6667, 0.3788], ["Ga", 0.8333, 0.1667, 0.3788], ["N", 0.1667, 0.6667, 0.3651], ["N", 0.3333, 1.0, 0.3651], ["N", 0.1667, 0.1667, 0.3651], ["N", 0.3333, 0.5, 0.3651], ["N", 0.5, 0.8333, 0.3651], ["N", 0.5, 0.3333, 0.3651], ["N", 0.6667, 0.6667, 0.3651], ["N", 0.8333, 1.0, 0.3651], ["N", 0.6667, 0.1667, 0.3651], ["N", 0.8333, 0.5, 0.3651], ["N", 0.0, 0.8333, 0.3651], ["N", 1.0, 0.3333, 0.3651], ["H", 0.3333, 1.0, 0.3432], ["H", 0.1667, 0.1667, 0.3432], ["H", 0.3333, 0.5, 0.3432], ["H", 0.5, 0.8333, 0.3432], ["H", 0.6667, 0.6667, 0.3432], ["H", 0.6667, 0.1667, 0.3432], ["H", 0.8333, 0.5, 0.3432], ["H", 0.0, 0.8333, 0.3432], ["H", 1.0, 0.3333, 0.3432], ["Ga", 0.0024, 0.5022, 0.998], ["Ga", 0.1897, 0.8451, 0.0002], ["Ga", 0.9995, 0.997, 0.9999], ["Ga", 0.1673, 0.3314, 0.9994], ["Ga", 0.334, 0.6632, 0.9997], ["Ga", 0.3309, 0.1689, 0.9995], ["Ga", 0.5038, 0.5013, 0.0003], ["Ga", 0.6689, 0.8353, 0.0023], ["Ga", 0.4819, 0.9868, 0.0006], ["Ga", 0.6559, 0.3181, 0.9978], ["Ga", 0.833, 0.6616, 0.0031], ["Ga", 0.8351, 0.17, 0.9983], ["N", 0.1702, 0.6689, 0.0129], ["N", 0.3355, 0.0119, 0.0168], ["N", 0.1635, 0.1645, 0.0135], ["N", 0.3341, 0.4976, 0.0135], ["N", 0.4976, 0.8298, 0.0141], ["N", 0.4989, 0.3335, 0.0131], ["N", 0.6688, 0.6681, 0.0152], ["N", 0.8359, 0.0021, 0.0137], ["N", 0.6595, 0.1544, 0.0125], ["N", 0.8288, 0.4895, 0.0128], ["N", 0.0088, 0.8318, 0.0125], ["N", 0.0038, 0.3372, 0.0132], ["Ga", 0.1668, 0.6666, 0.0552], ["Ga", 0.3337, 0.002, 0.0572], ["Ga", 0.1666, 0.1667, 0.0554], ["Ga", 0.3332, 0.4995, 0.0554], ["Ga", 0.4994, 0.8331, 0.0559], ["Ga", 0.5, 0.3331, 0.0551], ["Ga", 0.6663, 0.6665, 0.0564], ["Ga", 0.8341, 0.0013, 0.0555], ["Ga", 0.6657, 0.1648, 0.0547], ["Ga", 0.8326, 0.4969, 0.055], ["Ga", 0.0023, 0.834, 0.0552], ["Ga", 0.0008, 0.3341, 0.0549], ["N", 0.0, 0.5, 0.0694], ["N", 0.1667, 0.8333, 0.0694], ["N", 0.0, 0.0, 0.0694], ["N", 0.1667, 0.3333, 0.0694], ["N", 0.3333, 0.6667, 0.0694], ["N", 0.3333, 0.1667, 0.0694], ["N", 0.5, 0.5, 0.0694], ["N", 0.6667, 0.8333, 0.0694], ["N", 0.5, 0.0, 0.0694], ["N", 0.6667, 0.3333, 0.0694], ["N", 0.8333, 0.6667, 0.0694], ["N", 0.8333, 0.1667, 0.0694], ["Ga", 0.0, 0.5, 0.1114], ["Ga", 0.1667, 0.8333, 0.1114], ["Ga", 0.0, 0.0, 0.1114], ["Ga", 0.1667, 0.3333, 0.1114], ["Ga", 0.3333, 0.6667, 0.1114], ["Ga", 0.3333, 0.1667, 0.1114], ["Ga", 0.5, 0.5, 0.1114], ["Ga", 0.6667, 0.8333, 0.1114], ["Ga", 0.5, 0.0, 0.1114], ["Ga", 0.6667, 0.3333, 0.1114], ["Ga", 0.8333, 0.6667, 0.1114], ["Ga", 0.8333, 0.1667, 0.1114], ["N", 0.1667, 0.6667, 0.1251], ["N", 0.3333, 1.0, 0.1251], ["N", 0.1667, 0.1667, 0.1251], ["N", 0.3333, 0.5, 0.1251], ["N", 0.5, 0.8333, 0.1251], ["N", 0.5, 0.3333, 0.1251], ["N", 0.6667, 0.6667, 0.1251], ["N", 0.8333, 1.0, 0.1251], ["N", 0.6667, 0.1667, 0.1251], ["N", 0.8333, 0.5, 0.1251], ["N", 0.0, 0.8333, 0.1251], ["N", 1.0, 0.3333, 0.1251], ["Ga", 0.1667, 0.6667, 0.167], ["Ga", 0.3333, 1.0, 0.167], ["Ga", 0.1667, 0.1667, 0.167], ["Ga", 0.3333, 0.5, 0.167], ["Ga", 0.5, 0.8333, 0.167], ["Ga", 0.5, 0.3333, 0.167], ["Ga", 0.6667, 0.6667, 0.167], ["Ga", 0.8333, 1.0, 0.167], ["Ga", 0.6667, 0.1667, 0.167], ["Ga", 0.8333, 0.5, 0.167], ["Ga", 0.0, 0.8333, 0.167], ["Ga", 1.0, 0.3333, 0.167], ["N", 0.0, 0.5, 0.1808], ["N", 0.1667, 0.8333, 0.1808], ["N", 0.0, 0.0, 0.1808], ["N", 0.1667, 0.3333, 0.1808], ["N", 0.3333, 0.6667, 0.1808], ["N", 0.3333, 0.1667, 0.1808], ["N", 0.5, 0.5, 0.1808], ["N", 0.6667, 0.8333, 0.1808], ["N", 0.5, 0.0, 0.1808], ["N", 0.6667, 0.3333, 0.1808], ["N", 0.8333, 0.6667, 0.1808], ["N", 0.8333, 0.1667, 0.1808], ["Ga", 0.0, 0.5, 0.2227], ["Ga", 0.1667, 0.8333, 0.2227], ["Ga", 0.0, 0.0, 0.2227], ["Ga", 0.1667, 0.3333, 0.2227], ["Ga", 0.3333, 0.6667, 0.2227], ["Ga", 0.3333, 0.1667, 0.2227], ["Ga", 0.5, 0.5, 0.2227], ["Ga", 0.6667, 0.8333, 0.2227], ["Ga", 0.5, 0.0, 0.2227], ["Ga", 0.6667, 0.3333, 0.2227], ["Ga", 0.8333, 0.6667, 0.2227], ["Ga", 0.8333, 0.1667, 0.2227], ["N", 0.1667, 0.6667, 0.2365], ["N", 0.3333, 1.0, 0.2365], ["N", 0.1667, 0.1667, 0.2365], ["N", 0.3333, 0.5, 0.2365], ["N", 0.5, 0.8333, 0.2365], ["N", 0.5, 0.3333, 0.2365], ["N", 0.6667, 0.6667, 0.2365], ["N", 0.8333, 1.0, 0.2365], ["N", 0.6667, 0.1667, 0.2365], ["N", 0.8333, 0.5, 0.2365], ["N", 0.0, 0.8333, 0.2365], ["N", 1.0, 0.3333, 0.2365], ["H", 0.3333, 1.0, 0.2583], ["H", 0.1667, 0.1667, 0.2583], ["H", 0.3333, 0.5, 0.2583], ["H", 0.5, 0.8333, 0.2583], ["H", 0.6667, 0.6667, 0.2583], ["H", 0.6667, 0.1667, 0.2583], ["H", 0.8333, 0.5, 0.2583], ["H", 0.0, 0.8333, 0.2583], ["H", 1.0, 0.3333, 0.2583], ["O", 0.6331, 0.8277, 0.6428], ["Ti", 0.1986, 0.5483, 0.6602], ["O", 0.1505, 0.852, 0.7962], ["O", 0.8168, 0.65, 0.9639], ["O", 0.0641, 0.784, 0.6936], ["O", 0.2514, 0.0329, 0.9007], ["O", 0.7872, 0.7224, 0.8551], ["O", 0.9744, 0.0108, 0.6405], ["O", 0.3862, 0.3728, 0.8153], ["O", 0.472, 0.9711, 0.6391], ["O", 0.9356, 0.9225, 0.8102], ["O", 0.1405, 0.7786, 0.8624], ["O", 0.3382, 0.3362, 0.909], ["Ca", 0.457, 0.092, 0.9357], ["Ti", 0.0043, 0.1874, 0.8773], ["Ti", 0.1276, 0.6068, 0.8612], ["O", 0.5235, 0.6872, 0.7542], ["O", 0.021, 0.4717, 0.6895], ["Ca", 0.7818, 0.8439, 0.7667], ["O", 0.1227, 0.1843, 0.6948], ["O", 0.1837, 0.3217, 0.9595], ["Ti", 0.5134, 0.674, 0.9461], ["O", 0.8117, 0.312, 0.7782], ["O", 0.3401, 0.903, 0.9685], ["Ca", 0.8101, 0.9877, 0.6713], ["Ti", 0.3216, 0.9566, 0.7648], ["Ca", 0.1819, 0.642, 0.7197], ["Ti", 0.1229, 0.9893, 0.8084], ["O", 0.1351, 0.8263, 0.64], ["O", 0.7739, 0.0419, 0.7571], ["O", 0.9178, 0.0148, 0.8614], ["Ca", 0.3646, 0.2664, 0.862], ["Ca", 0.7267, 0.2986, 0.8705], ["O", 0.2365, 0.4714, 0.6926], ["Ca", 0.3402, 0.3583, 0.6703], ["O", 0.0163, 0.524, 0.9586], ["O", 0.5226, 0.6943, 0.9054], ["Ti", 0.0507, 0.3053, 0.6951], ["O", 0.2658, 0.1081, 0.7798], ["Ca", 0.1279, 0.1546, 0.7431], ["O", 0.4823, 0.9894, 0.7789], ["Ti", 0.3129, 0.9739, 0.8725], ["O", 0.1504, 0.5518, 0.8971], ["Ca", 0.0295, 0.3577, 0.9333], ["O", 0.0332, 0.2083, 0.7882], ["O", 0.5103, 0.4865, 0.7056], ["Ti", 0.8625, 0.4365, 0.8107], ["Ca", 0.1252, 0.9986, 0.6683], ["O", 0.0382, 0.7783, 0.9239], ["Ti", 0.8202, 0.3641, 0.6772], ["O", 0.0063, 0.283, 0.7336], ["Ca", 0.4527, 0.7743, 0.7906], ["Ti", 0.9948, 0.6755, 0.6601], ["O", 0.8287, 0.5348, 0.6864], ["Ti", 0.3976, 0.3064, 0.7815], ["O", 0.8614, 0.1932, 0.9603], ["O", 1.0, 0.9122, 0.7448], ["O", 0.2717, 0.6103, 0.842], ["O", 0.628, 0.2819, 0.9594], ["Ca", 0.8004, 0.4693, 0.9405], ["O", 0.3519, 0.6575, 0.9594], ["O", 0.369, 0.855, 0.892], ["O", 0.6921, 0.2654, 0.7052], ["Ti", 0.9242, 0.7682, 0.7202], ["Ca", 0.2035, 0.7194, 0.9334], ["O", 0.8912, 0.2478, 0.8906], ["Ca", 0.7659, 0.4452, 0.7407], ["O", 0.6543, 0.7677, 0.8086], ["O", 0.7007, 0.3092, 0.6443], ["O", 0.1704, 0.3802, 0.6416], ["O", 0.054, 0.1484, 0.9124], ["O", 0.578, 0.4214, 0.7697], ["Ca", 0.598, 0.0505, 0.7322], ["O", 0.313, 0.1546, 0.9597], ["O", 0.5175, 0.5296, 0.9608], ["Ti", 0.9029, 0.2154, 0.7669], ["O", 0.4821, 0.1316, 0.869], ["Ca", 0.6447, 0.5444, 0.8183], ["O", 0.8542, 0.675, 0.6396], ["O", 0.7436, 0.6454, 0.7396], ["O", 0.0298, 0.541, 0.64], ["O", 0.9622, 0.4574, 0.8454], ["Ti", 0.4742, 0.8337, 0.6605], ["Ca", 0.6768, 0.6214, 0.6714], ["Ti", 0.9127, 0.8023, 0.9417], ["O", 0.5274, 0.5125, 0.8647], ["O", 0.0706, 0.5195, 0.7918], ["Ca", 0.0108, 0.8745, 0.8797], ["O", 0.9811, 0.9716, 0.9603], ["Ca", 0.8178, 0.0195, 0.9332], ["O", 0.5107, 0.4907, 0.6413], ["Ti", 0.2257, 0.2183, 0.9347], ["O", 0.2994, 0.7288, 0.6801], ["O", 0.6976, 0.3737, 0.8284], ["Ti", 0.0651, 0.6676, 0.7782], ["Ti", 0.5406, 0.8692, 0.89], ["O", 0.2577, 0.7588, 0.762], ["O", 0.8027, 0.7935, 0.9112], ["O", 0.8445, 0.8287, 0.6948], ["Ti", 0.6758, 0.6187, 0.8867], ["O", 0.988, 0.6314, 0.7429], ["O", 0.6369, 0.894, 0.8566], ["Ti", 0.7745, 0.8668, 0.8374], ["O", 0.3309, 0.3758, 0.7562], ["O", 0.657, 0.8294, 0.9624], ["Ca", 0.5069, 0.1392, 0.6702], ["O", 0.8839, 0.2215, 0.6751], ["Ti", 0.5386, 0.5417, 0.7416], ["Ca", 0.3292, 0.5129, 0.8814], ["O", 0.3734, 0.0246, 0.7299], ["O", 0.3515, 0.6586, 0.636], ["O", 0.731, 0.4983, 0.8963], ["O", 0.2067, 0.0345, 0.8431], ["O", 0.579, 0.9454, 0.6894], ["O", 0.1647, 0.3079, 0.8585], ["Ca", 0.18, 0.4038, 0.814], ["O", 0.3356, 0.1621, 0.6462], ["O", 0.8817, 0.5988, 0.7976], ["O", 0.6221, 0.0029, 0.9145]]}, "definitions": "The barrier for holes is the channel's valence edge less the insulator's, and that for electrons is the insulator's conduction edge less the channel's. By our own rule, the glass's valence edge passes over one filled level for every 20 anions, which in oxides usually puts it 0.2 to 0.7 eV under the highest, and with nitrogen can put it further. Its conduction edge passes over up to as many empty levels that are spread over fewer than ten atoms.", "run_times": ["r²SCAN and HSE06 on the channel's crystal (4 atoms): 11 s on 16 vCPUs (Intel Xeon).", "melt, quench and vibrations of the glass with PET-MAD, 6 runs (105 atoms): 1,193 to 3,010 s each on 4 vCPUs (AMD EPYC, Intel Xeon).", "r²SCAN relaxation of the glass in the DFT code, 6 runs (105 atoms): 126 to 550 s each on 16 vCPUs (AMD EPYC, Intel Xeon).", "levels of the glass in the DFT code, once with HSE06 and twice with dielectric-dependent PBE0, 6 runs (105 atoms): 254 to 736 s each on 16 vCPUs (AMD EPYC, Intel Xeon).", "melt and quench of the insulator on the channel with PET-MAD, 10 runs (287 atoms): 1,494 to 7,200 s each on 16 vCPUs (AMD EPYC).", "r²SCAN relaxation of the stack in the DFT code, 10 runs (377 atoms): 520 to 1,186 s each on 16 vCPUs (AMD EPYC, Intel Xeon)."]}